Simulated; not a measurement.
{"formula": "CsH", "space_group": "Fm-3m", "property": "the elastic constants, and the bulk, shear and Young's moduli, in a hybrid", "method": {"name": "small strains in a hybrid, starting from the crystal as relaxed in HSEsol", "program": "dft", "run_in": "HSEsol", "as_run": ["The DFT code strained the relaxed crystal in HSEsol. Its stresses are corrected for a coarse k-mesh by runs of r²SCAN."], "in_general": "The crystal is strained slightly along each independent direction, in the hybrid that relaxed it and its own magnetic order. Each cell's atoms are relaxed on a coarse k-mesh, and r²SCAN's change of stress on a fine one corrects for that, except in a magnetic or correlated insulator, or where a strain nearly closes r²SCAN's gap. The moduli are Hill's means at 0 K. The DFT code relaxes the crystal and each strained cell's atoms, and gives the stresses. Our own scripts combine them and fit the constants."}, "notes": ["The DFT code strained the relaxed crystal in HSEsol. Its stresses are corrected for a coarse k-mesh by runs of r²SCAN."], "values": {"bulk_modulus_in_GPa": 10, "shear_modulus_in_GPa": 8, "Young's_modulus_in_GPa": 18}, "structure": {"cell": {"a": 6.27}, "sites": [["Cs", "4a", 0, 0, 0], ["H", "4b", 0.5, 0.5, 0.5]], "relaxed_in": "HSEsol", "starting_structure": "a measured one from the Crystallography Open Database"}, "notes_on_the_results": {"notes": ["Elastic constants in GPa (atoms relaxed under strains of about 1%): C₁₁ = 26.7, C₁₂ = 2.3, C₄₄ = 5.5.", "A polycrystal, by Hill's mean: bulk modulus 10.4 GPa, shear modulus 7.6 GPa, Young's modulus 18.3 GPa, Poisson's ratio 0.21.", "Held at the hybrid's lattice and not its own, and with its atoms relaxed, r²SCAN gives a bulk modulus of 11.7 GPa and a shear modulus of 7.1 GPa."]}, "run_times": {"this_calculation": ["r²SCAN relaxation in a fixed cell for the elastic constants, 3 runs (2 atoms, 7×7×7 k-mesh, 1 step): 4 to 5 s each on 4 vCPUs (Intel Xeon), summing to 14 s.", "HSEsol relaxation in a fixed cell for the elastic constants, 2 runs (2 atoms, 5×5×5 k-mesh, 1 step): 5 s each on 16 vCPUs (AMD EPYC).", "r²SCAN single point for the elastic constants, 4 runs (2 atoms): from 3 s to 4 s (both of those: 7×7×7 k-mesh) on 4 vCPUs (Intel Xeon), summing to 15 s.", "Together these used 4.6 vCPU-minutes."]}}